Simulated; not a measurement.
{"material": "TaAl₃ on AlP(001)", "family": "metallic compounds on III–V and II–VI semiconductors", "design": {"semiconductor": "AlP", "face": "(001)", "contact": "TaAl3"}, "name": "TaAl₃ on AlP(001)", "semiconductor": "AlP", "semiconductor_face": "(001)", "contact": "TaAl3", "contact_structure": "relaxed from COD 4312726", "contact_space_group": "I4/mmm", "spin": "none, so any magnetic order is left out", "terminating_element": null, "segregated_element": null, "method": "Periodic cells of alternating semiconductor and contact, each with two interfaces and its own orientation of the contact, which takes the strain. The learned potential PET-MAD chose each cell's endings and arrangement. Our DFT code then relaxed all but the semiconductor's middle in r²SCAN (PAW, 480 eV). A barrier joins r²SCAN's Fermi level to the bulk's HSE06 band edges through the electrostatic potential in that middle, with spin–orbit coupling in the valence edge. It and the interface energy are means of the cell's two interfaces. The interface energy is against the bulk semiconductor and the strained contact, whose strain energy is the learned potential's, at the chemical potentials given, which are in the middle of any range that is left free, and against the pure element for any added atoms. That with no reservoir has each cell at the potentials that favour it least, of those that the two crystals allow. A relaxation has settled once its forces are under 0.12 eV/Å and the next step promises under 0.03 eV, or once they are under 0.35 eV/Å and two steps have gained under 0.03 eV.", "check_against_measurements": {"summary": "This method failed its comparison with measurements on such contacts. Against 47 published barriers of cleanly laid contacts on III–V crystals, nearly all pure metals and two on an antimony-covered face, it was 0.30 eV off (root mean square), and 0.19 eV too low on average. The difference between two contacts on one crystal was 0.22 eV off, which is worse than the 0.17 eV of predicting none, though the difference between two semiconductors under one metal did beat that. These compounds, the ordered alloys and interface energies are unchecked. So these values are this method's, and aren't known to be a real contact's.", "properties": {}}, "notes": ["with one cell, the barrier is that of the arrangement found, and another search could give a different one", "every interface is clean and at 0 K; the search lets the outer 3 to 4 Å of each crystal mix, which for a reactive metal can take up most or all of the contact, as that may be only 11 Å thick", "the search is short and can miss the lowest arrangement, and the barriers have no image lowering or band bending", "the k-mesh is shifted to leave out the zone's centre, so states at a band's very edge aren't sampled; a negative barrier means that the Fermi level lies in the band, and its size is rough", "VASP supplied the band edges' small steps from the k-mesh to the true extrema, and the spin–orbit shift"], "caution": "Some of these results are doubtful; see the notes after them.", "electron_barrier_eV": 0.02, "hole_barrier_eV": 2.24, "hse06_band_gap_eV": 2.26, "interface_energy_J_per_m2": 1.29, "interface_energy_with_no_reservoir_J_per_m2": 1.32, "values_are": "means over the cells", "cells_without_a_result": 0, "barrier_standard_error_eV": 0.14, "barrier_standard_error_is": "from the 0.14 eV by which such a contact's cells usually scatter", "chemical_potentials_against_the_elements_eV": {"Al": -0.25, "P": -1.25, "Ta": -0.74}, "cells": [{"contact_face": "(001)", "contact_strains_percent": [0.9, 0.9], "area_angstrom2": 59.9, "formula": "Al73P36Ta12", "electron_barrier_eV": 0.02, "hole_barrier_eV": 2.24, "interface_energy_J_per_m2": 1.29, "rough_electron_barriers_at_the_semiconductors_upper_and_lower_faces_from_the_field_in_its_middle_eV": [0.09, -0.05], "k_mesh": [4, 4, 1], "largest_force_eV_per_angstrom": 0.097, "relaxation_settled": true, "thickest_mixed_layer_angstrom": 0.0, "contact_atoms": 53, "contact_atoms_over_3.6_angstrom_from_the_semiconductors": 40, "structure_from_the_learned_potential": {"lattice_angstrom": [[7.738, 0.0, 0.0], [0.0, 7.738, 0.0], [-0.014, -3.881, 37.74]], "species": ["Al", "Al", "Al", "Al", "Ta", "Ta", "Ta", "Ta", "Al", "Al", "Al", "Al", "Al", "Al", "Al", "P", "P", "P", "P", "Al", "Al", "Al", "Al", "P", "P", "P", "P", "Al", "Al", "Al", "Al", "P", "P", "P", "P", "Al", "Al", "Al", "Al", "P", "P", "P", "P", "Al", "Al", "Al", "Al", "P", "P", "P", "P", "Al", "Al", "Al", "Al", "P", "P", "P", "P", "Al", "Al", "Al", "Al", "P", "P", "P", "P", "Al", "Al", "Al", "Al", "P", "P", "P", "P", "Al", "Al", "Al", "Al", "P", "P", "P", "P", "Al", "Al", "Al", "Al", "Al", "Al", "Ta", "Ta", "Al", "Al", "Al", "Al", "Ta", "Ta", "Al", "Al", "Al", "Al", "Al", "Al", "Al", "Al", "Ta", "Ta", "Ta", "Ta", "Al", "Al", "Al", "Al", "Al", "Al", "Al", "Al", "Al", "Al", "Al", "Al"], "cartesian_positions_angstrom": [[3.854, 5.814, -14.06], [0.027, 5.815, -14.06], [3.951, 1.944, -13.977], [7.669, 1.945, -13.978], [5.809, 3.932, -13.948], [5.808, 7.7, -13.947], [1.941, 3.857, -13.851], [1.94, 0.036, -13.852], [5.806, 5.813, -12.064], [1.937, 5.815, -12.014], [1.937, 1.945, -11.977], [3.997, 3.801, -11.874], [3.997, 0.081, -11.874], [7.618, 0.081, -11.874], [7.62, 3.802, -11.873], [3.87, 5.806, -10.332], [7.735, 5.808, -10.333], [3.855, 1.939, -10.296], [0.018, 1.94, -10.296], [5.805, 1.94, -8.9], [1.936, 1.934, -8.86], [1.932, 5.804, -8.85], [5.801, 5.807, -8.85], [5.803, 3.863, -7.535], [5.805, 0.014, -7.537], [1.935, 3.867, -7.522], [1.934, 0.001, -7.521], [3.87, 3.87, -6.136], [3.871, 0.0, -6.137], [-0.001, 3.869, -6.137], [-0.002, 0.0, -6.136], [3.869, 5.804, -4.788], [3.869, 1.935, -4.788], [0.0, 5.804, -4.788], [0.0, 1.935, -4.788], [5.804, 1.935, -3.42], [5.804, 5.804, -3.42], [1.935, 1.935, -3.42], [1.935, 5.804, -3.42], [5.804, 3.869, -2.052], [5.804, 0.0, -2.052], [1.935, 3.869, -2.052], [1.935, 0.0, -2.052], [0.0, 0.0, -0.684], [0.0, 3.869, -0.684], [3.869, 0.0, -0.684], [3.869, 3.869, -0.684], [0.0, 1.935, 0.684], [0.0, 5.804, 0.684], [3.869, 1.935, 0.684], [3.869, 5.804, 0.684], [1.935, 5.804, 2.052], [1.935, 1.935, 2.052], [5.804, 5.804, 2.052], [5.804, 1.935, 2.052], [1.935, 0.0, 3.42], [1.935, 3.869, 3.42], [5.804, 0.0, 3.42], [5.804, 3.869, 3.42], [3.869, 3.869, 4.788], [3.869, 0.0, 4.788], [7.738, 3.869, 4.788], [7.738, 0.0, 4.788], [3.869, 5.805, 6.168], [3.869, 1.932, 6.169], [7.738, 5.805, 6.167], [7.738, 1.932, 6.167], [5.805, 1.932, 7.522], [1.934, 5.804, 7.522], [5.805, 5.804, 7.522], [1.934, 1.932, 7.522], [5.805, 3.868, 8.9], [5.8, -0.002, 8.918], [1.933, 7.737, 8.918], [1.938, 3.868, 8.9], [3.873, 3.867, 10.243], [0.004, 3.867, 10.241], [7.736, 7.736, 10.267], [3.866, 7.736, 10.268], [-0.0, 1.937, 11.684], [-0.002, 5.794, 11.683], [3.868, 5.795, 11.685], [3.869, 1.937, 11.685], [5.802, 1.599, 13.19], [1.933, 1.599, 13.189], [5.8, 6.138, 13.19], [1.931, 6.137, 13.189], [7.733, 3.868, 13.326], [3.864, 3.868, 13.326], [1.929, 3.871, 15.25], [5.799, 3.871, 15.251], [3.867, 1.879, 15.299], [7.736, 1.879, 15.299], [3.866, 5.858, 15.302], [7.735, 5.858, 15.302], [5.799, 0.003, 15.395], [1.93, 0.003, 15.395], [1.929, 1.934, 17.436], [1.928, 5.804, 17.437], [5.798, 1.934, 17.435], [5.797, 5.804, 17.437], [3.863, 3.87, 17.418], [3.863, 0.001, 17.452], [7.735, 3.87, 17.418], [7.735, 0.001, 17.452], [7.733, 5.798, 19.576], [7.738, 1.942, 19.568], [3.861, 5.798, 19.575], [3.857, 1.942, 19.568], [1.929, 3.872, 19.538], [1.929, -0.004, 19.548], [5.798, 3.867, 19.532], [5.798, 0.001, 19.543], [7.729, 3.872, 21.659], [7.73, -0.007, 21.662], [3.863, 3.872, 21.659], [3.863, -0.008, 21.662], [1.928, 5.802, 21.682], [1.929, 1.935, 21.65], [5.797, 5.801, 21.664], [5.798, 1.934, 21.647]]}, "structure_relaxed_in_r2scan": {"lattice_angstrom": [[7.738, 0.0, 0.0], [0.0, 7.738, 0.0], [-0.014, -3.874, 37.791]], "species": ["Al", "Al", "Al", "Al", "Ta", "Ta", "Ta", "Ta", "Al", "Al", "Al", "Al", "Al", "Al", "Al", "P", "P", "P", "P", "Al", "Al", "Al", "Al", "P", "P", "P", "P", "Al", "Al", "Al", "Al", "P", "P", "P", "P", "Al", "Al", "Al", "Al", "P", "P", "P", "P", "Al", "Al", "Al", "Al", "P", "P", "P", "P", "Al", "Al", "Al", "Al", "P", "P", "P", "P", "Al", "Al", "Al", "Al", "P", "P", "P", "P", "Al", "Al", "Al", "Al", "P", "P", "P", "P", "Al", "Al", "Al", "Al", "P", "P", "P", "P", "Al", "Al", "Al", "Al", "Al", "Al", "Ta", "Ta", "Al", "Al", "Al", "Al", "Ta", "Ta", "Al", "Al", "Al", "Al", "Al", "Al", "Al", "Al", "Ta", "Ta", "Ta", "Ta", "Al", "Al", "Al", "Al", "Al", "Al", "Al", "Al", "Al", "Al", "Al", "Al"], "cartesian_positions_angstrom": [[3.864, 5.811, -14.138], [0.017, 5.811, -14.138], [3.94, 1.942, -14.053], [7.68, 1.942, -14.054], [5.81, 3.916, -13.988], [5.81, 7.707, -13.987], [1.941, 3.859, -13.912], [1.941, 0.024, -13.91], [5.81, 5.81, -12.138], [1.94, 5.81, -12.088], [1.94, 1.942, -12.069], [3.984, 3.802, -11.932], [3.982, 0.079, -11.93], [7.636, 0.08, -11.93], [7.635, 3.801, -11.932], [3.868, 5.806, -10.329], [7.742, 5.807, -10.328], [3.855, 1.939, -10.314], [0.018, 1.939, -10.314], [5.806, 1.938, -8.922], [1.936, 1.937, -8.886], [1.935, 5.805, -8.835], [5.804, 5.806, -8.85], [5.803, 3.856, -7.528], [5.804, 0.018, -7.529], [1.934, 3.862, -7.508], [1.934, 0.011, -7.509], [3.874, 3.868, -6.15], [3.873, 0.002, -6.151], [-0.004, 3.868, -6.15], [-0.004, 0.002, -6.151], [3.869, 5.804, -4.788], [3.869, 1.935, -4.788], [0.0, 5.804, -4.788], [0.0, 1.935, -4.788], [5.804, 1.935, -3.42], [5.804, 5.804, -3.42], [1.935, 1.935, -3.42], [1.935, 5.804, -3.42], [5.804, 3.869, -2.052], [5.804, 0.0, -2.052], [1.935, 3.869, -2.052], [1.935, 0.0, -2.052], [0.0, 0.0, -0.684], [0.0, 3.869, -0.684], [3.869, 0.0, -0.684], [3.869, 3.869, -0.684], [0.0, 1.935, 0.684], [0.0, 5.804, 0.684], [3.869, 1.935, 0.684], [3.869, 5.804, 0.684], [1.935, 5.804, 2.052], [1.935, 1.935, 2.052], [5.804, 5.804, 2.052], [5.804, 1.935, 2.052], [1.935, 0.0, 3.42], [1.935, 3.869, 3.42], [5.804, 0.0, 3.42], [5.804, 3.869, 3.42], [3.869, 3.869, 4.788], [3.869, 0.0, 4.788], [7.738, 3.869, 4.788], [7.738, 0.0, 4.788], [3.869, 5.806, 6.158], [3.869, 1.932, 6.158], [7.738, 5.806, 6.158], [7.738, 1.932, 6.158], [5.803, 1.928, 7.534], [1.934, 5.81, 7.534], [5.803, 5.81, 7.534], [1.934, 1.929, 7.534], [5.802, 3.869, 8.888], [5.801, -0.0, 8.921], [1.932, 7.738, 8.921], [1.933, 3.869, 8.888], [3.868, 3.87, 10.256], [-0.002, 3.87, 10.256], [7.736, 7.74, 10.297], [3.866, 7.739, 10.297], [-0.004, 1.943, 11.676], [-0.004, 5.798, 11.675], [3.866, 5.798, 11.676], [3.866, 1.943, 11.676], [5.799, 1.64, 13.233], [1.93, 1.634, 13.226], [5.799, 6.11, 13.227], [1.93, 6.104, 13.231], [7.733, 3.871, 13.366], [3.864, 3.871, 13.366], [1.929, 3.872, 15.235], [5.798, 3.872, 15.236], [3.864, 1.877, 15.338], [7.733, 1.878, 15.338], [3.863, 5.866, 15.336], [7.733, 5.866, 15.336], [5.798, 0.006, 15.385], [1.929, -0.002, 15.383], [1.928, 1.926, 17.43], [1.928, 5.818, 17.436], [5.798, 1.925, 17.437], [5.798, 5.816, 17.434], [3.861, 3.872, 17.422], [3.862, 0.002, 17.434], [7.734, 3.872, 17.422], [7.733, 0.002, 17.434], [7.735, 5.794, 19.577], [7.741, 1.95, 19.573], [3.86, 5.794, 19.577], [3.854, 1.95, 19.573], [1.928, 3.878, 19.518], [1.928, -0.004, 19.515], [5.797, 3.869, 19.522], [5.797, 0.005, 19.518], [7.724, 3.878, 21.651], [7.725, -0.004, 21.649], [3.87, 3.878, 21.651], [3.869, -0.004, 21.649], [1.928, 5.803, 21.666], [1.928, 1.941, 21.642], [5.797, 5.803, 21.675], [5.797, 1.94, 21.644]]}}], "notes_on_the_results": {"notes": ["at electron barriers under 0.04 eV the Fermi level is inside r²SCAN's own conduction band, whose electrons may hold the barrier up"]}, "run_times": ["structure search with the learned potential PET-MAD, 2 runs (121 to 149 atoms): 570 to 628 s each on 16 vCPUs (AMD EPYC).", "r²SCAN relaxation in our DFT code (121 atoms): 40 s on 16 vCPUs (AMD EPYC).", "r²SCAN single point in our DFT code (121 atoms): 285 s on 16 vCPUs (AMD EPYC)."]}